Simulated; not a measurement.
{"formula": "Y8NiSe3S4", "space_group": "R-3m", "property": "optical response and colour of a metal", "method": {"name": "r²SCAN", "program": "dft", "known_error": "In our tests on 21 metals, its reflectance near 633 nm missed the measured one by 4 percentage points in the median, but by 19 to 28 in copper, TiN and AuAl₂, and in an earlier test by 38 in VN."}, "notes": ["The spectrum is that of independent particles, without local fields or spin–orbit coupling. The free electrons' damping isn't calculated, but taken as 0.1 eV. The transitions between bands are smeared by 0.1 eV, and their lifetimes, which would smooth peaks and dips, are left out.", "A reflectance is a flat surface's at normal incidence, and the colour is that of its mirror reflection in daylight. They and ε are means over polarisations. The film is free-standing and has that mean ε, and the sunlight is AM1.5G. The sphere is far smaller than the wavelength, and a value for a range is a mean over photon energy.", "The lowest plasmon is taken as the first energy at which ε₁ rises through zero with an ε₂ under 2, or under 5 if that zero is sharp. The strongest peak of energy loss can lie far higher. Over 8 eV ε₁ often grazes zero, so the plasmon can be many eV wide, and another zero could have counted. Its energy hasn't been tested against measurement."], "structure": {"cell": {"a": 8.005, "c": 19.473}, "sites": [["Y", "6c", 0, 0, 0.2442], ["Y", "18h", 0.1562, 0.8438, 0.0823], ["Ni", "3a", 0, 0, 0], ["Se", "9e", 0.5, 0, 0], ["S", "3b", 0, 0, 0.5], ["S", "9d", 0.5, 0, 0.5]], "relaxed_in": "r²SCAN", "starting_structure": "a calculated one from the Alexandria database"}, "values": {"unscreened_plasma_energy_of_free_electrons_eV": 2.75, "least_unscreened_plasma_energy_over_polarisations_eV": 2.57, "polarisation_of_plasmon_and_onset": "none, as they are those of the mean ε", "lowest_plasmon_eV": 16.99, "interband_onset_eV": null, "reflectance_percent": {"450 nm": 22, "550 nm": 29, "633 nm": 41, "650 nm": 44}, "permittivity_at_633_nm": {"ε1": -1.9, "ε2": 5.6}, "interband_ε2": {"0.5 eV": 46, "0.75 eV": 43, "1 eV": 27, "1.25 eV": 14, "1.5 eV": 8.3, "2 eV": 5.3, "3 eV": 4.2, "5 eV": 5.8}, "plasmonic_quality_−ε1/ε2_at_633_nm": 0.34, "colour_CIELAB": {"L*": 62, "a*": 8, "b*": 13, "C*": 15}, "sunlight_absorbed_by_an_opaque_piece_percent": 51, "daylight_through_a_10_nm_film_percent": 61, "width_of_hyperbolic_range_eV": 0.0, "absorption_of_a_small_sphere_in_water_um2_per_um3": {"400 to 700 nm": 28, "700 to 1350 nm": 12}, "mean_interband_ε2_from_800_to_2500_nm": 27}, "ground_state": {"method": "r²SCAN", "program": "dft", "energy_above_hull_meV_per_atom": 23, "magnetic_order": "none"}, "notes_on_the_results": {"notes": ["The free electrons' plasma energy is 2.75 eV (2.8 across c and 2.6 along c). The mean ε₁ first rises through zero at 2.20 eV, but with an ε₂ of 4.9 that is too damped to count as a plasmon. With such a loss a zero counts only if its width is under a fifth of its energy, and this one's width is 1.69 eV. The lowest zero that is sharp, or has little loss, is the plasmon at 16.99 eV.", "Up to 8 eV, the mean ε₂ of the transitions between bands has a local peak of 7.1 at 5.4 eV. It is already over 1 at 0.3 eV, the lowest energy that is looked at, so no onset is given. A clear window, in which it stays under 1 just above the plasmon, is looked for only where the plasmon lies under 5 eV.", "At 633 nm, depending on the polarisation, it reflects 39% across c and 47% along c, a contrast of 8 points.", "Between 0.5 and 5 eV, a small sphere of it in water absorbs with its most prominent peak at 1.98 eV, where its cross-section for each volume is 34 μm² per μm³ and ε is −1.3 + 4.9i for the polarisation that absorbs most. The sphere's plasmon needs ε₁ near −3.5 and a small ε₂.", "From 2.15 eV to 2.28 eV, ε₁ is negative for one polarisation and positive for another, and that is the widest of several such stretches. But to count as hyperbolic it has to be larger in size than ε₂ in both, and no such range is 0.05 eV wide. Within that stretch it comes nearest at 2.22 eV, where ε is 0.40 + 4.6i across c and −0.51 + 5.5i along c."]}, "run_times": {"this_property": ["r²SCAN single point with independent-particle optics (16 atoms, 6×6×6 k-mesh, 237 bands, k·p interpolation between the k-points): 3.6 min on 4 vCPUs (AMD EPYC)."]}}